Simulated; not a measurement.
{"formula": "TbNi4Si", "space_group": "Cmmm", "property": "optical response and colour of a metal", "method": {"name": "r²SCAN", "program": "our DFT code", "known_error": "In our tests on 21 metals, its reflectance near 633 nm missed the measured one by 4 percentage points in the median, but by 19 to 28 in copper, TiN and AuAl₂, and in an earlier test by 38 in VN."}, "notes": ["The spectrum is that of independent particles, without local fields or spin–orbit coupling. The free electrons' damping isn't calculated, but taken as 0.1 eV. The transitions between bands are smeared by 0.1 eV, and their lifetimes, which would smooth peaks and dips, are left out.", "A reflectance is a flat surface's at normal incidence, and the colour is that of its mirror reflection in daylight. They and ε are means over polarisations. The film is free-standing and has that mean ε, and the sunlight is AM1.5G. The sphere is far smaller than the wavelength, and a value for a range is a mean over photon energy.", "The 4f electrons of Tb are held in the core, so every transition from or to them is missing.", "The lowest plasmon is taken as the first energy at which ε₁ rises through zero with an ε₂ under 2, or under 5 if that zero is sharp. The strongest peak of energy loss can lie far higher. Over 8 eV ε₁ often grazes zero, so the plasmon can be many eV wide, and another zero could have counted. Its energy hasn't been tested against measurement.", "The remaining notes are on the crystal's structure and ground state.", "Tb is calculated as trivalent, with its 4f electrons held in the core, so their moment and levels are left out. Its PAW file is pslibrary's, regenerated with an added f projector that was set by agreement with VASP."], "values": {"unscreened_plasma_energy_of_free_electrons_eV": 4.42, "least_unscreened_plasma_energy_over_polarisations_eV": 3.84, "polarisation_of_plasmon_and_onset": "along b", "lowest_plasmon_eV": 16.74, "interband_onset_eV": null, "reflectance_percent": {"450 nm": 53, "550 nm": 61, "633 nm": 63, "650 nm": 64}, "permittivity_at_633_nm": {"ε1": -7.6, "ε2": 17}, "interband_ε2": {"0.5 eV": 95, "0.75 eV": 64, "1 eV": 43, "1.25 eV": 35, "1.5 eV": 25, "2 eV": 17, "3 eV": 9.2, "5 eV": 6.1}, "plasmonic_quality_−ε1/ε2_at_633_nm": 0.44, "colour_CIELAB": {"L*": 82, "a*": 0, "b*": 6, "C*": 6}, "sunlight_absorbed_by_an_opaque_piece_percent": 34, "daylight_through_a_10_nm_film_percent": 28, "width_of_hyperbolic_range_eV": 0.0, "absorption_of_a_small_sphere_in_water_um2_per_um3": {"400 to 700 nm": 22, "700 to 1350 nm": 4.2}, "mean_interband_ε2_from_800_to_2500_nm": 48}, "structure": {"cell": {"a": 5.024, "b": 8.106, "c": 3.917}, "sites": [["Tb", "2a", 0, 0, 0], ["Ni", "4f", 0.25, 0.25, 0.5], ["Ni", "4i", 0, 0.3412, 0], ["Si", "2c", 0.5, 0, 0.5]], "relaxed_in": "r²SCAN", "starting_structure": "a calculated one from the Materials Project"}, "ground_state": {"method": "r²SCAN", "program": "our DFT code", "energy_above_hull_meV_per_atom": 0, "magnetic_order_without_4f_moments": "none"}, "notes_on_the_results": {"notes": ["The free electrons' plasma energy is 4.42 eV (3.8 along a, 5.0 along b and 4.3 along c). The plasmon is given for light polarised along b, where the crystal conducts best. With the transitions between bands, the lowest plasmon lies at 16.74 eV, where that polarisation's ε₁ rises through zero and ε₂, with the free electrons' part, is 0.84.", "For light polarised along b, the ε₂ of the transitions between bands is already over 1 at 0.3 eV, the lowest energy that is looked at, so no onset is given. A clear window, in which it stays under 1 just above the plasmon, is looked for only where the plasmon lies under 5 eV.", "At 633 nm, depending on the polarisation, it reflects 66% along a, 59% along b and 65% along c, a contrast of 7 points.", "The absorption of a small sphere of it in water has no strong, clear peak between 0.5 and 5 eV, but rises to 70 μm² per μm³ by 5 eV. The sphere's plasmon needs ε₁ near −3.5 and a small ε₂.", "From 4.59 eV to 8 eV, the highest that is looked at, ε₁ is negative for one polarisation and positive for another, and that is the widest of several such stretches. But to count as hyperbolic it has to be larger in size than ε₂ in both, and no such range is 0.05 eV wide. Within that stretch it comes nearest at 7.29 eV, where ε is 1.5 + 5.3i along a, −1.4 + 4.8i along b and 1.0 + 4.3i along c."]}, "run_times": {"this_property": ["Our DFT code, r²SCAN single point with independent-particle optics (6 atoms, 756 k-points, 51 empty bands): 4.9 min on 4 vCPUs (AMD EPYC)."]}}